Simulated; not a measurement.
{"capacitor": "A film of tetragonal (P4mm) BaTiO₃ (001), 17 cation planes thick, ending in TiO₂, at the polar bulk's lattice, between Ni-ended NiAl(001) electrodes", "model": "It's a periodic stack at 0 K, which starts as one domain with abrupt, coherent interfaces, though the search may move their outermost anions. One slab of the electrode joins the film's top to the next image's bottom, which shorts the capacitor. The cell's area is 15.7 Å², each plane has 1 of the film's cations, and the electrodes are strained onto it. All but three planes at each face of the film move sideways as one, so in its middle the octahedra can't tilt, nor the film polarise in its plane. Each electrode is centred on the fourfold axis of a simple perovskite's cell, and the stack is held to whatever symmetry it has.", "method": "Plane-wave PAW DFT in VASP 6.6.1 at 520 eV, with 6 irreducible k-points, Gaussian smearing of 0.15 eV and no spin. For each face the learned potential PET-MAD proposed structures, from the registries that keep a simple perovskite's fourfold axis, at one orientation of the electrode. The whole stack's atoms and its third cell vector were then relaxed in r²SCAN+rVV10, with PET-MAD proposing the steps. Every other method is a single point on that structure. A barrier is the distance from the Fermi level to the film's band edge, extrapolated to its outermost cations along the straight line of the electrostatic potential at its middle's atoms, whose slope is the field. In a polar (001) fluorite that line is fitted with a tail from each face, which falls to 31% a plane, so its field is the one that the middle would have without the faces' distortions. r²SCAN+rVV10's edges are those of a crystal that repeats the film's middle, on a Γ-centred mesh and without spin–orbit coupling. Each other method's edges are those, moved by its difference from r²SCAN+rVV10 in the bulk. r²SCAN+rVV10, PBEsol, LDA and RPBE, whose gaps are too small, are each self-consistent in the whole stack. The values with HSE06's edges keep r²SCAN+rVV10's potential and Fermi level in the stack. Here HSE06 is also self-consistent in the whole stack, electrode included, on a coarser mesh of 3 irreducible k-points, of 4×4, with its exact exchange on 2×2. Its difference from r²SCAN+rVV10 on that mesh is added to r²SCAN+rVV10's values on the usual one. A hybrid isn't reliable in metals, so neither HSE06 value is a reference for the other. As a second code, Quantum ESPRESSO 7.5 repeats PBEsol on the same structure and k-points, with PseudoDojo's norm-conserving pseudopotentials at 84 Ry.", "known_errors": "These ideal interfaces miss our marks against measured ones, which are rough, oxidised and full of defects. Our 52 barriers with HSE06's edges are a mean of 0.6 eV (28%) off, counting three that we couldn't calculate as wholly wrong, and their changes between electrodes 0.47 eV (94%), with 71% of signs right. In GaN the Fermi level always came out too near the valence band, by up to 1.2 eV. In our own tests, HSE06 in the whole stack differed from its edges alone by a mean of 0.15 eV, and by up to 0.7 (25%). An electrode twice as thick moved two stacks' barriers by up to 0.07 eV (3%), and Quantum ESPRESSO matched VASP's PBEsol barriers to a mean of 0.01 eV (under 1%). Faces of nearly the same energy can have very different barriers, and the search can miss a lower one. Between HfO₂, Hf₀.₅Zr₀.₅O₂ and ZrO₂ on one electrode, beyond the usual shift between those films, 30% of the barriers differed by over 0.25 eV (14% of their mean), and the worst by 2.5 eV, which can reverse the change on switching. So such a difference may come from the face that was found, and not from the film or electrode.", "numerical_checks": "The relaxation took 8 DFT points, and left a largest force of 0.034 eV/Å. A single point with spin ended with no moment over 0.05 µB. A finer k-mesh moves PBEsol's barriers by up to 0.067 eV (3.7% of its gap), and the voltage across the film from -0.314 to -0.327 V (by 4%).", "doubts": ["Some of these results are doubtful; see the notes after them."], "the_film's_bulk": {"lattice": "stress-free", "atoms_in_its_cell": 5, "that_cell's_r²SCAN+rVV10_edges_A": [3.965, 3.965, 4.061], "angles_deg": [90.0, 90.0, 90.0], "gaps_eV": {"r²SCAN+rVV10": 2.23, "PBEsol": 1.83, "LDA": 1.78, "RPBE": 1.91, "TASK": 2.62, "HSE06": 3.33}, "the_polar_phase's_r²SCAN+rVV10_polarisation_across_the_film_uC_per_cm2": 34.4, "its_PBEsol_optical_permittivity": 5.65}, "the_electrodes": {"crystal": "CsCl-type NiAl", "face": "Ni-ended NiAl(001)", "r²SCAN+rVV10_bulk_a_b_c_A": [2.857, 2.857, 2.857], "principal_strains_to_fit_the_film_percent": [-1.8, -1.8], "atomic_planes": 7, "atoms_in_its_first_plane": {"Ni": 2}}, "outcome_polarised_upwards": "It stays polar, with 79% of the bulk's polarisation across its middle.", "upward_field_in_the_film_MV_per_cm": {"HSE06 in the whole stack": -2.1}, "barriers_on_the_coarser_mesh_eV": {"r²SCAN+rVV10": {"for_electrons": [0.06, -0.43]}, "HSE06": {"for_electrons": [0.24, -0.55]}}, "notes_on_the_results": {"doubts": ["In this stack, in r²SCAN+rVV10 a band edge at a face is past the Fermi level, so carriers have spilled into the film and fill its middle. ", "The whole stack's exact exchange is on a halved mesh. "]}, "run_times": ["search for an interface's structure with the learned potential PET-MAD, 2 runs (32 atoms): 20 to 25 s each on 8 vCPUs (Intel Xeon).", "first relaxation of a capacitor with the learned potential PET-MAD (57 atoms): 18 s on 8 vCPUs (Intel Xeon).", "PBEsol single points of a capacitor, and of a crystal that repeats its film's middle, in Quantum ESPRESSO (57 atoms): 581 s on 32 vCPUs (AMD EPYC)."]}